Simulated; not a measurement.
{"material": "amorphous Si₈₅Ca₁₅ oxide", "family": "silicate glasses and oxynitrides", "design": {"base": "Si", "second": "Ca", "second_percent": 15, "third": null, "third_percent": 0, "fourth": null, "fourth_percent": 0, "nitrogen": 0}, "nominal_atomic_percent": {"Ca": 5.26, "O": 64.91, "Si": 29.82}, "method": "One cell of this glass, which learned potentials quenched from the melt and DFT then relaxed. One cell's values scatter about the glass's. Springs kept the hot anions from pairing. So fast a quench leaves more disorder than a real glass has, and the composition may really crystallise or unmix. VASP then calculated the cells in r²SCAN+rVV10 at one k-point, without spin. A cell counts as relaxed if no force is over 0.15 eV/Å. A learned potential proposes how the ions follow a strain or a field, and directions in which it slides are pinned. That can leave one cell's modulus a fifth too high. The moduli are Voigt's averages, an upper bound. Neighbours are counted within 1.32 times the cation's usual distance to its three nearest anions, and their means are over the cations. The mean bond length averages each kind of bond's median. The formation energy is from the elements' crystals and molecules, whose runs had their own cutoff and k-meshes, with no correction. The electrons' responses are plain r²SCAN's. The spectrum is of independent electrons on a finer mesh, with the empty bands raised by HSE06's shift. Tauc's line is fitted where α is 30,000 to 200,000 per cm, and no gap is given where it ends well below the cells' lowest transitions. The index is at 633 nm, from ε∞ in a finite field, with that spectrum's dispersion.", "check_against_measurements": {"summary": "Against measurements on dense films and bulk glasses of oxides and oxynitrides, this method's mean error, and its root-mean-square error in a change, were: density 1% low and 5% (45 cases); Young's modulus 18% low and 21% (29 cases); index 1% high and 3% (34 cases); dielectric constant κ 3% low and 37% (76 cases); Tauc gap 13% low and 23% (31 cases, and 1 with no value). Over amorphous materials of all sorts, they were 1% high and 2% for 50 bond lengths, and 1% high and 13% for 53 coordination numbers. No formation energy or thermal conductivity was compared.", "properties": {"density": {"bar": "met", "least_change_taken_as_resolved": "12%"}, "Young's modulus": {"bar": "missed, with an error in a change of 21% (23% among films), against a bar of 11% and 64% for predicting no change", "least_change_taken_as_resolved": "26%"}, "refractive index": {"bar": "missed, with an error in a change of 4.1% among films, against a bar of 3.5% and 19% for predicting no change", "least_change_taken_as_resolved": "7%"}, "dielectric constant κ": {"bar": "missed, with an error in a change of 37% (45% among films), against a bar of 15% and 90% for predicting no change", "least_change_taken_as_resolved": "57%"}, "Tauc gap": {"bar": "missed, with an error in a change of 23%, against a bar of 9% and 39% for predicting no change", "least_change_taken_as_resolved": "26%"}, "mean bond length": {"bar": "missed, with an error in a change of 2.7% among films, against a bar of 2% and 22% for predicting no change", "least_change_taken_as_resolved": "4%"}, "mean coordination number": {"bar": "missed, with an error in a change of 13% (15% among films), against a bar of 10% and 69% for predicting no change", "least_change_taken_as_resolved": "17%"}}}, "atoms_in_the_cell": {"Ca": 5, "O": 65, "Si": 30}, "density_g_per_cm3": 2.29, "youngs_modulus_gpa": 65.194, "mean_coordination": 4.229, "mean_bond_length_angstrom": 1.763, "formation_energy_ev_per_atom": -3.029, "bulk_modulus_gpa": 34.804, "shear_modulus_gpa": 27.443, "failures": [], "structure_from_the_learned_potential": {"cubic_cell_side_angstrom": 11.474, "positions_angstrom": {"Ca": [[8.487, 4.571, 6.425], [0.072, 5.253, 7.265], [9.122, 11.406, 1.441], [4.573, 3.24, 6.162], [9.094, 3.487, 2.134]], "O": [[6.508, 4.9, 1.002], [3.345, 6.966, 10.343], [9.931, 6.261, 5.89], [5.09, 5.265, 3.345], [8.985, 10.456, 6.015], [10.622, 8.942, 1.596], [2.218, 11.208, 8.627], [10.359, 3.229, 6.586], [3.053, 8.611, 8.326], [4.806, 1.245, 6.848], [7.298, 7.02, 11.171], [9.256, 4.561, 4.043], [5.982, 8.861, 1.172], [9.606, 2.578, 9.688], [0.28, 0.962, 10.076], [1.271, 0.408, 3.151], [7.618, 10.484, 3.793], [9.598, 8.853, 4.044], [8.087, 9.51, 11.272], [10.168, 11.278, 3.619], [8.342, 1.457, 2.744], [5.785, 10.458, 5.818], [1.603, 5.641, 0.414], [9.376, 5.007, 8.482], [11.083, 2.355, 3.177], [0.804, 1.798, 7.692], [1.854, 3.797, 3.059], [3.379, 9.271, 1.539], [4.836, 10.535, 8.337], [6.719, 3.349, 3.05], [8.3, 7.914, 1.949], [4.494, 6.313, 8.156], [2.723, 4.201, 5.548], [10.45, 6.673, 3.107], [5.102, 10.321, 3.218], [4.677, 2.046, 10.872], [4.658, 7.804, 3.238], [4.507, 3.655, 8.601], [3.414, 9.977, 10.532], [11.134, 4.539, 10.376], [10.774, 6.758, 0.248], [3.921, 6.212, 1.294], [6.307, 5.109, 9.76], [10.124, 1.778, 0.669], [8.588, 4.622, 11.056], [9.389, 0.023, 10.556], [1.328, 8.512, 0.06], [3.539, 4.367, 10.859], [0.405, 5.192, 4.724], [8.835, 9.928, 8.573], [2.495, 2.245, 9.555], [9.823, 0.779, 7.587], [1.772, 6.253, 8.26], [4.5, 3.277, 1.72], [10.502, 9.053, 10.42], [11.426, 1.004, 5.469], [6.057, 1.059, 4.162], [7.178, 0.206, 7.605], [1.341, 2.139, 1.167], [11.203, 4.326, 1.5], [3.529, 0.846, 1.597], [2.615, 6.181, 3.697], [6.273, 4.651, 7.056], [6.094, 1.249, 1.488], [1.539, 10.956, 0.711]], "Si": [[11.218, 8.316, 0.192], [2.446, 9.665, 0.292], [0.662, 3.174, 2.21], [10.907, 1.779, 6.827], [7.155, 5.413, 11.07], [3.12, 5.813, 11.418], [4.657, 1.831, 0.994], [8.68, 11.125, 7.458], [5.662, 4.271, 2.227], [5.451, 5.024, 8.365], [3.384, 10.083, 8.898], [9.102, 10.312, 4.448], [5.593, 11.415, 7.179], [10.319, 5.686, 4.453], [7.395, 8.293, 0.66], [3.8, 3.076, 9.938], [9.753, 8.032, 2.678], [1.919, 0.712, 1.675], [3.083, 7.001, 8.694], [6.108, 10.902, 4.323], [10.294, 1.424, 10.599], [0.071, 5.33, 0.231], [4.796, 9.073, 2.261], [1.935, 4.821, 4.348], [1.475, 1.137, 8.983], [3.984, 6.385, 2.912], [11.372, 0.906, 3.895], [9.621, 4.207, 9.799], [6.81, 1.723, 2.892], [9.194, 9.948, 10.125]]}}, "structure_relaxed_by_dft": {"cubic_cell_side_angstrom": 11.473, "positions_angstrom": {"Ca": [[8.479, 4.586, 6.419], [0.054, 5.279, 7.265], [9.101, 11.411, 1.442], [4.559, 3.23, 6.168], [9.096, 3.491, 2.134]], "O": [[6.49, 4.893, 0.987], [3.357, 6.959, 10.337], [9.928, 6.269, 5.884], [5.093, 5.267, 3.342], [8.976, 10.472, 6.008], [10.616, 8.942, 1.599], [2.213, 11.203, 8.629], [10.359, 3.243, 6.59], [3.057, 8.603, 8.321], [4.816, 1.252, 6.865], [7.291, 7.015, 11.169], [9.253, 4.555, 4.044], [5.978, 8.864, 1.173], [9.596, 2.577, 9.685], [0.27, 0.957, 10.073], [1.275, 0.418, 3.146], [7.616, 10.488, 3.782], [9.589, 8.849, 4.047], [8.095, 9.501, 11.275], [10.169, 11.278, 3.616], [8.36, 1.468, 2.768], [5.788, 10.464, 5.822], [1.602, 5.639, 0.403], [9.37, 5.014, 8.476], [11.08, 2.359, 3.17], [0.809, 1.804, 7.695], [1.851, 3.803, 3.051], [3.375, 9.275, 1.544], [4.834, 10.533, 8.341], [6.726, 3.354, 3.044], [8.297, 7.9, 1.949], [4.494, 6.302, 8.148], [2.722, 4.197, 5.545], [10.451, 6.668, 3.107], [5.101, 10.333, 3.218], [4.699, 2.045, 10.871], [4.662, 7.808, 3.24], [4.496, 3.648, 8.601], [3.412, 9.968, 10.53], [11.134, 4.535, 10.367], [10.766, 6.756, 0.242], [3.916, 6.214, 1.298], [6.305, 5.093, 9.749], [10.116, 1.778, 0.676], [8.588, 4.624, 11.052], [9.38, 0.026, 10.555], [1.33, 8.502, 0.066], [3.548, 4.36, 10.867], [0.404, 5.187, 4.728], [8.845, 9.924, 8.567], [2.493, 2.231, 9.581], [9.829, 0.783, 7.586], [1.777, 6.235, 8.266], [4.498, 3.264, 1.731], [10.508, 9.058, 10.418], [11.423, 1.021, 5.465], [6.065, 1.071, 4.176], [7.18, 0.204, 7.619], [1.343, 2.145, 1.155], [11.197, 4.33, 1.495], [3.536, 0.835, 1.589], [2.614, 6.182, 3.698], [6.264, 4.623, 7.044], [6.113, 1.246, 1.496], [1.534, 10.959, 0.7]], "Si": [[11.216, 8.316, 0.195], [2.443, 9.662, 0.294], [0.66, 3.176, 2.202], [10.909, 1.789, 6.828], [7.151, 5.409, 11.061], [3.123, 5.809, 11.417], [4.67, 1.82, 0.998], [8.684, 11.127, 7.459], [5.661, 4.267, 2.224], [5.447, 5.009, 8.356], [3.382, 10.078, 8.898], [9.099, 10.312, 4.443], [5.598, 11.413, 7.188], [10.319, 5.681, 4.451], [7.389, 8.291, 0.661], [3.802, 3.066, 9.946], [9.749, 8.028, 2.681], [1.922, 0.714, 1.666], [3.089, 6.995, 8.691], [6.107, 10.908, 4.325], [10.285, 1.425, 10.602], [0.068, 5.329, 0.226], [4.794, 9.081, 2.266], [1.934, 4.822, 4.344], [1.471, 1.133, 8.99], [3.987, 6.389, 2.916], [11.37, 0.911, 3.889], [9.618, 4.205, 9.792], [6.823, 1.729, 2.904], [9.195, 9.949, 10.125]]}}, "run_times": ["melt and quench on the learned potential PET-MAD-S 1.6 (with VASP's single points, to correct its pressure), 6 runs (100 to 102 atoms): 6,552 to 7,205 s each on 4 vCPUs (AMD EPYC).", "r²SCAN+rVV10 relaxation in VASP, 6 runs (100 to 102 atoms): 308 to 708 s each on 16 vCPUs (AMD EPYC, Intel Xeon).", "r²SCAN response to a field in VASP, 4 runs (100 to 102 atoms): 1,698 to 2,013 s each on 16 vCPUs (AMD EPYC).", "r²SCAN response to a field in VASP (again, by damped steps, as the Born charges had missed their sum rule), 2 runs (100 atoms): 1,544 to 1,910 s each on 16 vCPUs (AMD EPYC).", "r²SCAN+rVV10 force constants in VASP, 4 runs (100 to 102 atoms): 508 to 646 s each on 16 vCPUs (AMD EPYC).", "r²SCAN+rVV10 elastic constants in VASP, with no result: 2,038 s on 16 vCPUs (AMD EPYC).", "HSE06 levels in VASP, 4 runs (100 to 102 atoms): 149 to 241 s each on 16 vCPUs (AMD EPYC).", "r²SCAN optical spectrum in VASP, 4 runs (100 to 102 atoms): 466 to 881 s each on 16 vCPUs (AMD EPYC).", "r²SCAN+rVV10 elastic constants in VASP, 5 runs (100 to 102 atoms): 724 to 1,412 s each on 16 vCPUs (AMD EPYC, Intel Xeon)."]}